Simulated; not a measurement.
{"material": "amorphous As₁₄Ge₁₁Se₄₈Te₂₇", "family": "selector and phase-change alloys", "design": {"base": "Se", "second": "Ge", "second_percent": 11, "third": "As", "third_percent": 14, "fourth": "Te", "fourth_percent": 27}, "nominal_atomic_percent": {"As": 14.0, "Ge": 11.0, "Se": 48.0, "Te": 27.0}, "method": "One cell of this glass, which learned potentials quenched from the melt and DFT then relaxed. One cell's values scatter about the glass's. The melts were cooled under a load, which was chosen to bring six trial glasses near their measured densities. So fast a quench leaves more disorder than a real glass has, and the composition may really crystallise or unmix. VASP then calculated the cells in r²SCAN+rVV10 at one k-point, without spin. A cell counts as relaxed if no force is over 0.15 eV/Å. A learned potential proposes how the ions follow a strain or a field, and directions in which it slides are pinned. That can leave one cell's modulus a fifth too high. The moduli are Voigt's averages, an upper bound. Neighbours are counted within 0.4 Å of the sum of their covalent radii but not across four-membered rings, and their means are over the atoms. The mean bond length averages each kind of bond's median. The formation energy is from the elements' crystals and molecules, whose runs had their own cutoff and k-meshes, with no correction. The electrons' responses are plain r²SCAN's. The spectrum is of independent electrons on a finer mesh, with the empty bands raised by HSE06's shift. Tauc's line is fitted where α is 100,000 to 400,000 per cm. The index is at 1550 nm, from that spectrum alone. The index leaves out the defects' absorption, below the Tauc gap or under 0.25 eV in r²SCAN. A nearly gapless cell's index can be a fifth from the others'.", "check_against_measurements": {"summary": "Against measurements on chalcogenide films and glasses, this method's mean error, and its root-mean-square error in a change, were: density 3% low and 4% (32 cases, and 1 with no value); Young's modulus 14% low and 20% (32 cases); index 7% high and 11% (18 cases); dielectric constant κ 4% high and 24% (8 cases, and 2 with no value); Tauc gap 22% low and 29% (27 cases). Over amorphous materials of all sorts, they were 1% high and 2% for 50 bond lengths, and 1% high and 13% for 53 coordination numbers. Between like materials the Tauc gap did no better than predicting no change. There were too few cases to judge dielectric constant κ. No formation energy or thermal conductivity was compared.", "properties": {"density": {"bar": "met", "least_change_taken_as_resolved": "10%"}, "Young's modulus": {"bar": "missed, with an error in a change of 20%, against a bar of 13% and 44% for predicting no change", "least_change_taken_as_resolved": "22%"}, "refractive index": {"bar": "missed, with an error in a change of 11%, against a bar of 3.5% and 22% for predicting no change", "least_change_taken_as_resolved": "13%"}, "mean bond length": {"bar": "missed, with an error in a change of 2.7% among films, against a bar of 2% and 22% for predicting no change", "least_change_taken_as_resolved": "4%"}, "mean coordination number": {"bar": "missed, with an error in a change of 13% (15% among films), against a bar of 10% and 69% for predicting no change", "least_change_taken_as_resolved": "17%"}}, "failed": {"Tauc gap, between like materials": "an error in a change of 29%, against a bar of 9% and 24% for predicting no change"}}, "atoms_in_the_cell": {"As": 14, "Ge": 11, "Se": 48, "Te": 27}, "density_g_per_cm3": 4.746, "youngs_modulus_gpa": 17.909, "mean_coordination": 2.38, "mean_bond_length_angstrom": 2.495, "formation_energy_ev_per_atom": -0.026, "static_dielectric_constant": 13.749, "refractive_index": 3.193, "tauc_gap_ev": 0.921, "bulk_modulus_gpa": 13.926, "shear_modulus_gpa": 6.965, "electronic_dielectric_constant": 9.665, "hse06_gap_between_levels_at_gamma_ev": 0.944, "failures": [], "structure_from_the_learned_potential": {"cubic_cell_side_angstrom": 14.656, "positions_angstrom": {"As": [[13.075, 10.293, 1.932], [10.701, 7.306, 8.995], [12.943, 9.807, 9.092], [5.199, 10.91, 0.982], [4.306, 12.143, 13.664], [1.559, 11.009, 1.425], [3.371, 9.91, 5.715], [14.183, 1.818, 4.148], [7.774, 13.535, 14.413], [1.216, 11.408, 10.666], [6.17, 12.858, 8.291], [7.022, 2.647, 7.222], [7.186, 6.811, 3.817], [3.196, 7.189, 13.706]], "Ge": [[0.183, 0.435, 7.469], [5.035, 6.208, 1.254], [0.423, 4.747, 2.811], [13.816, 3.124, 9.849], [9.2, 10.05, 14.089], [10.173, 9.777, 2.992], [1.075, 6.055, 11.064], [2.517, 6.838, 3.902], [3.488, 10.329, 8.162], [9.846, 7.643, 5.871], [11.169, 6.826, 13.856]], "Se": [[9.225, 9.84, 5.178], [2.483, 4.467, 4.072], [0.564, 3.785, 11.674], [6.776, 12.512, 1.756], [14.299, 0.768, 9.785], [12.08, 8.377, 3.058], [8.066, 0.583, 6.176], [4.388, 0.61, 14.501], [8.557, 7.221, 7.824], [6.442, 12.474, 12.563], [1.549, 9.496, 9.203], [8.411, 9.14, 1.513], [11.91, 5.8, 1.212], [6.56, 13.393, 5.981], [3.387, 6.423, 11.425], [12.773, 0.457, 2.694], [10.669, 9.66, 9.662], [5.742, 9.879, 5.405], [10.391, 2.002, 8.577], [5.716, 1.447, 10.365], [3.207, 5.061, 0.314], [0.506, 7.127, 2.657], [5.595, 7.45, 13.998], [1.568, 10.162, 12.73], [9.474, 6.07, 4.151], [13.475, 11.393, 10.81], [5.315, 9.086, 9.147], [3.521, 11.758, 2.532], [13.27, 4.055, 4.175], [9.834, 12.337, 14.067], [6.843, 5.052, 2.231], [0.343, 13.123, 0.98], [0.03, 4.05, 7.83], [0.346, 3.559, 0.765], [5.905, 5.859, 5.666], [8.919, 6.072, 13.617], [12.301, 6.231, 11.872], [3.897, 10.146, 12.333], [11.354, 11.807, 2.71], [2.576, 7.676, 6.134], [13.017, 1.28, 6.203], [5.862, 3.523, 5.274], [4.247, 7.951, 2.712], [11.987, 7.455, 6.823], [0.261, 10.865, 3.44], [3.793, 12.649, 8.617], [11.404, 9.213, 13.775], [2.501, 1.084, 13.231]], "Te": [[8.416, 7.036, 11.325], [8.598, 13.803, 10.472], [9.429, 3.5, 6.685], [10.593, 0.662, 4.027], [14.651, 6.423, 8.703], [7.554, 9.72, 12.039], [11.299, 14.013, 10.214], [0.548, 13.877, 13.235], [9.149, 2.993, 0.348], [0.49, 12.512, 7.238], [4.006, 2.212, 1.861], [2.584, 14.011, 4.756], [11.784, 0.442, 12.928], [4.891, 0.555, 3.842], [11.295, 3.681, 10.275], [6.931, 3.596, 11.086], [6.957, 10.332, 7.717], [2.513, 1.313, 6.776], [6.087, 5.119, 8.927], [10.547, 13.02, 7.388], [14.334, 7.791, 12.438], [3.484, 4.278, 8.528], [9.101, 1.206, 12.608], [12.379, 3.423, 0.398], [8.582, 0.967, 2.122], [12.59, 11.354, 6.772], [3.323, 2.393, 10.652]]}}, "structure_relaxed_by_dft": {"cubic_cell_side_angstrom": 14.702, "positions_angstrom": {"As": [[13.254, 10.145, 1.956], [10.548, 7.435, 9.12], [12.89, 9.917, 9.114], [5.437, 10.842, 1.212], [4.356, 12.102, 14.047], [1.764, 10.945, 1.528], [3.342, 9.886, 5.84], [14.302, 1.855, 4.086], [7.797, 13.617, 14.493], [1.181, 11.333, 10.719], [6.159, 13.059, 8.444], [7.064, 2.706, 7.321], [7.202, 6.9, 3.861], [3.168, 7.143, 13.77]], "Ge": [[0.343, 0.449, 7.436], [5.043, 6.229, 1.303], [0.387, 4.794, 2.713], [13.796, 3.073, 9.773], [9.263, 10.142, 14.127], [10.253, 9.82, 2.982], [1.047, 6.016, 11.068], [2.486, 6.845, 3.925], [3.424, 10.369, 8.265], [9.809, 7.82, 5.929], [11.133, 6.863, 13.825]], "Se": [[9.2, 9.984, 5.126], [2.428, 4.477, 4.015], [0.444, 3.762, 11.653], [6.911, 12.597, 1.852], [14.26, 0.712, 9.683], [12.11, 8.36, 3.158], [8.16, 0.634, 6.177], [4.678, 0.886, 14.29], [8.453, 7.381, 7.838], [6.325, 12.572, 12.726], [1.469, 9.443, 9.248], [8.496, 9.169, 1.484], [11.785, 5.771, 1.142], [6.712, 13.447, 6.109], [3.363, 6.4, 11.475], [12.933, 0.374, 2.733], [10.618, 9.827, 9.73], [5.734, 9.847, 5.572], [10.386, 2.007, 8.532], [5.509, 1.339, 10.409], [3.267, 5.009, 0.354], [0.486, 7.177, 2.665], [5.568, 7.444, 14.06], [1.47, 10.127, 12.82], [9.495, 6.194, 4.229], [13.47, 11.563, 10.741], [5.275, 9.218, 9.31], [3.687, 11.645, 2.767], [13.267, 4.042, 4.042], [9.837, 12.442, 14.039], [6.86, 5.102, 2.304], [0.491, 12.991, 1.015], [14.635, 4.091, 7.773], [0.273, 3.832, 0.538], [5.881, 5.957, 5.709], [8.874, 6.149, 13.553], [12.275, 6.257, 11.839], [3.826, 10.235, 12.581], [11.55, 11.764, 2.557], [2.554, 7.629, 6.179], [13.24, 1.378, 6.205], [5.871, 3.621, 5.383], [4.238, 7.979, 2.747], [11.905, 7.55, 6.935], [0.374, 10.751, 3.483], [3.558, 12.701, 8.468], [11.44, 9.259, 13.779], [2.378, 1.198, 13.701]], "Te": [[8.285, 7.205, 11.328], [8.294, 13.685, 10.135], [9.425, 3.621, 6.725], [10.712, 0.635, 4.004], [14.635, 6.426, 8.751], [7.536, 9.849, 12.145], [11.063, 13.879, 10.027], [1.071, 13.763, 13.366], [9.125, 2.866, 0.228], [0.619, 12.544, 7.218], [4.591, 2.213, 1.745], [2.645, 14.104, 4.582], [12.119, 0.313, 12.869], [5.06, 0.523, 3.855], [11.305, 3.586, 10.3], [6.714, 3.445, 11.217], [6.895, 10.528, 7.873], [2.661, 1.334, 6.631], [6.057, 4.969, 9.034], [10.773, 13.202, 7.14], [14.339, 7.718, 12.472], [3.369, 4.184, 8.589], [9.505, 1.19, 12.758], [12.404, 3.438, 0.304], [8.613, 0.983, 2.212], [12.749, 11.41, 6.724], [3.172, 2.396, 10.713]]}}, "run_times": ["melt and quench on a learned NEP in LAMMPS, and an anneal on PET-MAD-S 1.6, 6 runs (100 atoms): 974 to 1,105 s each on 4 vCPUs (AMD EPYC).", "r²SCAN+rVV10 relaxation in VASP, 6 runs (100 atoms): 629 to 2,132 s each on 16 vCPUs (AMD EPYC, Intel Xeon).", "r²SCAN response to a field in VASP, 3 runs (100 atoms): 1,983 to 5,056 s each on 16 vCPUs (AMD EPYC).", "r²SCAN+rVV10 force constants in VASP, with no result: 465 s on 16 vCPUs (AMD EPYC).", "r²SCAN+rVV10 elastic constants in VASP, 6 runs (100 atoms): 833 to 1,769 s each on 16 vCPUs (AMD EPYC, Intel Xeon).", "HSE06 levels in VASP, 4 runs (100 atoms): 216 to 298 s each on 16 vCPUs (AMD EPYC).", "r²SCAN optical spectrum in VASP, 4 runs (100 atoms): 545 to 946 s each on 16 vCPUs (AMD EPYC, Intel Xeon).", "r²SCAN+rVV10 force constants in VASP, 2 runs (100 atoms): 498 to 715 s each on 16 vCPUs (AMD EPYC, Intel Xeon).", "r²SCAN response to a field in VASP, with no result: 107 s on 16 vCPUs (AMD EPYC)."]}